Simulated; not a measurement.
{"formula": "MgAs2O4", "space_group": "P4_2/mbc", "property": "lattice thermal conductivity", "of": {"temperature_K": 300}, "method": {"name": "the phonons' Boltzmann equation with three-phonon, four-phonon and isotope scattering, and wave-like tunnelling between branches, on forces from r²SCAN", "program": "The DFT code, phono3py 4.13 and FourPhonon 1.3, with our own scripts for the force constants", "known_error": "In our test of r²SCAN near 300 K on 44 crystals that are bonded in three dimensions, it lay typically 13% above single crystals' measured values and 50% above polycrystals', and one in ten was off by a factor of 2."}, "notes": ["The crystal is taken as perfectly ordered, and any mixing of its elements on one kind of site, as in a solid solution, would usually lower the conductivity, and greatly if their masses differ widely.", "The conductivity is a mean over directions, for the perfect lattice as it is at 0 K, whether or not that survives to this temperature.", "The force constants were fitted to the forces in 50 randomly displaced supercells, with Born charges found by perturbation theory with r²SCAN.", "The strongest bonds set the cubic forces' share, which says little of a loosely held atom.", "The carriers' medians are weighted by the heat that each mode carries, and that of the free path needn't be the product of the other two. These medians follow whichever modes still carry the heat, so more scattering can raise them.", "The carriers' speed along a direction is only its part that way, and the figures that name no direction are of the mean.", "Branches are counted from the lowest at each wavevector.", "The phonons' mesh has 225 wavevectors, and a listed mode's share of the heat is that of all its equivalent wavevectors together. The modes nearest Γ also stand for the longer waves that the mesh misses, so their shares, and those of the lowest frequencies, depend on the mesh.", "Tunnelling between branches is in the conductivity, and is left out of the shares of the heat and of the medians.", "An element's sites are numbered in the order in which the structure lists them.", "Wavevectors q are in the reciprocal axes of the conventional cell.", "The remaining notes are on the crystal's structure and ground state.", "The gap in r²SCAN is typically 20 to 30% too narrow, by our tests."], "caution": "The crystal's structure or ground state is in some doubt; see the notes after the results.", "structure": {"cell": {"a": 8.304, "c": 5.684}, "sites": [["Mg", "4d", 0, 0.5, 0.25], ["As", "8h", 0.1709, 0.187, 0], ["O", "8g", 0.1838, 0.6838, 0.25], ["O", "8h", 0.1313, 0.3907, 0]], "relaxed_in": "r²SCAN", "starting_structure": "a calculated one from the Alexandria database"}, "values": {"conductivity_W_per_m_K": 7.1, "conductivity_by_axis_W_per_m_K": {"a": 5.0, "b": 5.0, "c": 11}, "isotopically_pure_conductivity_W_per_m_K": 7.2, "conductivity_in_100_nm_grains_W_per_m_K": 4.5, "conductivity_by_axis_within_one_100_nm_grain_W_per_m_K": {"a": 3.2, "b": 3.2, "c": 7.1}, "frequency_below_which_heat_is_carried_in_100_nm_grains_cm-1": {"50%": 74, "90%": 367}, "percent_of_heat_by_the_lowest_three_branches_in_100_nm_grains": 48, "lattice_thermal_diffusivity_mm2_per_s": 3.2, "isochoric_heat_capacity_MJ_per_m3_K": 2.24, "heat_carriers": {"median_free_path_nm": 52, "median_speed_km_per_s": 3.0, "median_lifetime_ps": 17, "percent_of_heat_capacity_that_carries_half_the_heat": 0.85}, "heat_carriers_along_the_best_direction": {"median_speed_km_per_s": 2.7, "median_lifetime_ps": 17, "percent_of_heat_capacity_that_carries_half_the_heat": 0.61}, "heat_carriers_along_the_worst_direction": {"median_speed_km_per_s": 2.2, "median_lifetime_ps": 17, "percent_of_heat_capacity_that_carries_half_the_heat": 0.38}, "frequency_below_which_heat_is_carried_cm-1": {"50%": 53, "90%": 269}, "percent_of_heat_by_frequency_cm-1": {"0 to 50": 47, "50 to 100": 28, "100 to 150": 7, "150 to 200": 3, "200 to 250": 3, "250 to 300": 3, "300 to 350": 1, "350 to 400": 2, "over 400": 5}, "percent_of_heat_by_branch": {"1": 32, "2": 17, "3": 17, "4": 4, "5": 2, "6": 1, "7 to 84": 27}, "modes_that_carry_the_most_heat": [{"branch": 3, "at": "q = (0, 0, 1/9)", "equivalent_wavevectors": 2, "frequency_cm-1": 42, "speed_km_per_s": 6.1, "lifetime_ps": 71, "percent_of_heat": 5.4}, {"branch": 3, "at": "q = (1/5, 0, 1/9)", "equivalent_wavevectors": 8, "frequency_cm-1": 53, "speed_km_per_s": 4.9, "lifetime_ps": 24, "percent_of_heat": 5.1}, {"branch": 1, "at": "q = (1/5, 0, 0)", "equivalent_wavevectors": 4, "frequency_cm-1": 26, "speed_km_per_s": 3.1, "lifetime_ps": 94, "percent_of_heat": 5.0}, {"branch": 1, "at": "q = (1/5, 1/5, 1/9)", "equivalent_wavevectors": 8, "frequency_cm-1": 27, "speed_km_per_s": 2.9, "lifetime_ps": 62, "percent_of_heat": 4.0}, {"branch": 1, "at": "q = (1/5, 0, 1/9)", "equivalent_wavevectors": 8, "frequency_cm-1": 33, "speed_km_per_s": 3.1, "lifetime_ps": 40, "percent_of_heat": 3.4}, {"branch": 3, "at": "q = (1/5, 0, 0)", "equivalent_wavevectors": 4, "frequency_cm-1": 35, "speed_km_per_s": 4.2, "lifetime_ps": 33, "percent_of_heat": 3.3}, {"branch": 1, "at": "q = (2/5, 1/5, 1/9)", "equivalent_wavevectors": 16, "frequency_cm-1": 44, "speed_km_per_s": 3.5, "lifetime_ps": 17, "percent_of_heat": 2.7}, {"branch": 1, "at": "q = (0, 0, 1/9)", "equivalent_wavevectors": 2, "frequency_cm-1": 22, "speed_km_per_s": 3.3, "lifetime_ps": 110, "percent_of_heat": 2.5}], "heat_capacity_weighted_anharmonic_linewidth_percent_of_frequency": 1.6, "cubic_forces_at_classical_thermal_displacements_percent_of_harmonic": 15, "four_phonon_percent_of_heat_carrying_phonons_scattering": 10, "tunnelling_percent_of_conductivity": 6}, "ground_state": {"method": "r²SCAN", "program": "dft", "energy_above_hull_meV_per_atom": 0, "magnetic_order": "none"}, "notes_on_the_results": {"notes": ["The conductivity would be 11% higher without four-phonon scattering, and unchanged in the relaxation-time approximation.", "Our own correction for the longest sound waves, which phono3py's mesh samples poorly, gives 14% of the conductivity.", "The grains' walls are taken to scatter every phonon. The conductivity in grains includes 0.40 W/(m K) of tunnelling, which was calculated again with the walls' scattering added to the modes' widths. The values by axis within one grain include tunnelling.", "Tunnelling isn't calculated again for the mean values without four-phonon scattering and with one isotope of each element, but is held at 0.39 W/(m K).", "By the fitted force constants, the lowest optical mode at Γ is 56 cm⁻¹, moving the atoms mostly perpendicular to c, with 71% of its kinetic energy on As and 29% on O (20% on O1); and the lowest mode of the waves that double the cell, at M, is 34 cm⁻¹, moving the atoms mostly perpendicular to c, with 56% of its kinetic energy on As, 28% on O (16% on O2 and 12% on O1) and 16% on Mg. Under 40 cm⁻¹ the fit can be off by tens of cm⁻¹, and can hide a weak instability. A mode can be low because its atoms are heavy, so these shares needn't show which atom is held most loosely.", "A separate calculation of its harmonic spectrum, by frozen waves, found no imaginary mode at its own wavevectors.", "The remaining notes are on the crystal's structure and ground state.", "Learned potentials relaxed some other structures of this formula and put them higher, and DFT didn't calculate them, so one may still be lower."]}, "run_times": {"this_property": ["Drawing of randomly displaced supercells: 3 s on 4 vCPUs (AMD EPYC).", "r²SCAN single point, 54 runs: from 9 s (140 atoms, 1 k-point) to 49 s (140 atoms, 2×2×2 k-mesh) on 16 vCPUs (AMD EPYC), summing to 16 min.", "r²SCAN DFPT permittivity and Born charges with their ground state (28 atoms, 24 k-points, further k-points of its own for the field's response): 11 s on 16 vCPUs (AMD EPYC).", "phono3py and FourPhonon, phonon Boltzmann transport with three-phonon scattering and randomly sampled four-phonon processes, after a fit of force constants to given forces (28 atoms, 225 three-phonon q-points): 6.8 min on 16 vCPUs (AMD EPYC).", "Together these used 6.1 vCPU-hours."]}}